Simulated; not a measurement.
{"formula": "Sr2AgAu4Sb3", "space_group": "P-4m2", "property": "electric field gradients and quadrupole couplings", "method": {"name": "r²SCAN+rVV10", "program": "dft", "known_error": "These runs use's own PAW data, which differ from the ground state's."}, "notes": ["The gradients are for atoms at rest. Vzz is the tensor's principal value of largest size. A coupling is the size of eQVzz/h, for the isotope's tabulated quadrupole moment Q (Stone, IAEA, INDC(NDS)-0833, 2021). A site's number counts its element's sites in the structure's order.", "Spin–orbit coupling is left out, which can move the gradients at and beside Au and Sb. In our tests it moved some heavy elements' by next to nothing, and Bi's in Bi₂Se₃ by over half."], "caution": "Some of these results are doubtful; see the notes after them.", "structure": {"cell": {"a": 4.596, "c": 11.529}, "sites": [["Sr", "2g", 0, 0.5, 0.2535], ["Ag", "1a", 0, 0, 0], ["Au", "1c", 0.5, 0.5, 0.5], ["Au", "1d", 0, 0, 0.5], ["Au", "2g", 0, 0.5, 0.8651], ["Sb", "1b", 0.5, 0.5, 0], ["Sb", "2g", 0, 0.5, 0.6361]], "relaxed_in": "r²SCAN+rVV10", "starting_structure": "a calculated one from the Alexandria database"}, "values": {"sites": {"Sr": {"Vzz_1e21_V_per_m2": 1.64, "asymmetry": 0.66, "isotope": "87Sr", "quadrupole_coupling_size_MHz": 12.1, "highest_NQR_line_MHz": 1.94}, "Ag": {"Vzz_1e21_V_per_m2": 3.32, "asymmetry": 0.0}, "Au1": {"Vzz_1e21_V_per_m2": -9.8, "asymmetry": 0.0, "Vzz_axis": "along c", "isotope": "197Au", "quadrupole_coupling_size_MHz": 130, "highest_NQR_line_MHz": 64.8}, "Au2": {"Vzz_1e21_V_per_m2": -6.55, "asymmetry": 0.0, "Vzz_axis": "along c", "isotope": "197Au", "quadrupole_coupling_size_MHz": 86.6, "highest_NQR_line_MHz": 43.3}, "Au3": {"Vzz_1e21_V_per_m2": 16.7, "asymmetry": 0.36, "Vzz_axis": "at right angles to c", "isotope": "197Au", "quadrupole_coupling_size_MHz": 221, "highest_NQR_line_MHz": 113}, "Sb1": {"Vzz_1e21_V_per_m2": -13.0, "asymmetry": 0.0, "isotope": "121Sb", "quadrupole_coupling_size_MHz": 170, "highest_NQR_line_MHz": 51.1}, "Sb2": {"Vzz_1e21_V_per_m2": 6.43, "asymmetry": 0.43, "isotope": "121Sb", "quadrupole_coupling_size_MHz": 84.4, "highest_NQR_line_MHz": 24.5}}}, "ground_state": {"method": "r²SCAN+rVV10", "program": "dft", "energy_above_hull_meV_per_atom": 74, "magnetic_order": "none"}, "notes_on_the_results": {"notes": ["By Löwdin's projections in the DFT code, Au1's d orbitals hold 9.71 electrons, and dxy + dx²−y² − (dxz + dyz)/2 − dz² is +0.03, with z along the axis of Vzz; Au2's d orbitals hold 9.71 electrons, and dxy + dx²−y² − (dxz + dyz)/2 − dz² is +0.02, with z along the axis of Vzz; Au3's d orbitals hold 9.68 electrons, and dxy + dx²−y² − (dxz + dyz)/2 − dz² is −0.02, with z along the axis of Vzz. These counts move charge from anions to cations, so they compare only between sites with like neighbours, and to about 0.03 electron. A positive imbalance makes Vzz more positive, but uneven p orbitals, which aren't counted, often outweigh it.", "The gradient at Au1, Au2 and Au3 is less sure than the known error says. Those of linear gold(I) were 11 to 38% too small, and those of square-planar gold(III) up to 1.9 mm/s off, most of all where the measured one is near zero.", "At Sr, Ag, Sb1 and Sb2, a coarser mesh of k-points may change the gradient by up to a quarter, or by 0.04 × 10²¹ V/m² where it is small."]}, "run_times": {"this_property": ["r²SCAN+rVV10 single point with electric field gradients (10 atoms, 1,620 k-points): 5.3 min on 4 vCPUs (Intel Xeon).", "r²SCAN+rVV10 single point with electric field gradients on a coarser k-mesh as a check (10 atoms, 768 k-points): 1.9 min on 4 vCPUs (Intel Xeon).", "r²SCAN+rVV10 single point (10 atoms, 384 k-points): 68 s on 4 vCPUs (Intel Xeon).", "Together these used 33 vCPU-minutes."]}}